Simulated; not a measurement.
{"formula": "Ca2BiFeO6", "space_group": "C2/m", "property": "magnetic ground state among collinear orders", "method": {"name": "r²SCAN+U (U = 2.5 eV on Fe)", "program": "dft", "known_error": "On oxides and halides with a U in our tests, it told rightly whether a magnet has a net moment or is an antiferromagnet in 158 of 184, missed measured ordered moments by 0.3 μB on average, and gave an order to 10 of 11 that really have none. Its competing phases and elements may have used one too. Put on one zero, their energies agreed within 0.13 meV per atom in nine of ten, but about one magnetic run in fifty ended in another state."}, "notes": ["The moments are spins alone, and a site's is that within a sphere whose radius is about 0.4 of its atom's shortest bond.", "A label such as O1 counts that element's sites, in the structure's order.", "The values with spin–orbit coupling rest on a further run, with no atom moved and the spins started along c. All the others leave it out.", "In our tests on oxides, the gap in r²SCAN with a U missed measured ones by 0.5 eV on average, and was about as often too wide as too narrow."], "caution": "Some of these results are doubtful; see the notes after them.", "structure": {"cell": {"a": 9.647, "b": 5.623, "c": 5.609, "beta": 124.72}, "sites": [["Ca", "4i", 0.2482, 0, 0.7254], ["Bi", "2a", 0, 0, 0], ["Fe", "2d", 0, 0.5, 0.5], ["O", "4i", 0.255, 0, 0.1455], ["O", "8j", 0.0616, 0.255, 0.3178]], "relaxed_in": "r²SCAN+U (U = 2.5 eV on Fe)", "starting_structure": "a calculated one from the Alexandria database"}, "values": {"magnetic_order": "antiferromagnetic", "kind_of_order_is_decided_in_this_method": true, "net_moment_μB_per_formula_unit": 0.0, "site_moments_μB": {"Fe": [3.96, -3.96], "O1": [0.07, -0.07], "O2": [0.07, -0.07, 0.04, -0.04]}, "with_spin_orbit": {"sizes_of_spin_moments_μB": {"Fe": 3.95}}, "without_it_on_the_same_k_points": {"sizes_of_spin_moments_μB": {"Fe": 3.96}}, "list_of_orders": [{"order": "the ground state's order (spins opposed in half of the Fe–Fe pairs at 5.59 Å, all at 5.61 Å, all at 5.63 Å and half at 5.64 Å)", "energy_meV_per_magnetic_atom": -56}, {"order": "spins opposed in all of the Fe–Fe pairs at 5.59 Å, none at 5.61 Å, none at 5.63 Å and all at 5.64 Å", "energy_meV_per_magnetic_atom": -53}, {"order": "spins opposed in half of the Fe–Fe pairs at 5.59 Å, none at 5.61 Å, all at 5.63 Å and half at 5.64 Å", "energy_meV_per_magnetic_atom": -40}, {"order": "spins opposed in all of the Fe–Fe pairs at 5.59 Å, all at 5.61 Å, none at 5.63 Å and none at 5.64 Å", "energy_meV_per_magnetic_atom": -32}, {"order": "parallel spins", "energy_meV_per_magnetic_atom": 0}]}, "ground_state": {"method": "r²SCAN+U", "program": "dft", "energy_above_hull_meV_per_atom": 19}, "notes_on_the_results": {"notes": ["By their coarse meshes of k-points, the list's energies can be several meV off.", "Spins are opposed in half of the Fe–Fe pairs at 5.58 Å and in all at 5.62 Å. The spins form alternating (1 1 −1) layers, 4.0 Å apart.", "This is the lowest state found from seven collinear starts. The list's distances and energies, per Fe, are from rougher runs with fewer k-points, on the structure relaxed from parallel spins. With the two compared states relaxed and with the full k-points, this state lies 58 meV per Fe below parallel spins. The list leaves out further states, from −28 up."]}}